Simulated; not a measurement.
{"formula": "Hf3TiO8", "space_group": "I-42m", "property": "point defect", "of": {"defect": "O vacancy", "site": ["O", "8i", 0.208, 0.208, 0.1572]}, "method": {"name": "HSE06 supercell at one k-point, with the atoms held where r²SCAN left them after a search in PBEsol, and corrected for its size", "program": "VASP 6.6.1, with our DFT code for the band gap and the permittivities, and pydefect 0.10.1 for the correction", "known_error": "Seven anion vacancies' levels were 0.5 eV from measured ones on average."}, "notes": ["Charges from +2 to −2 were calculated, in a supercell of 60 atoms whose images lie 9.5 Å apart. There, at one mean-value k-point, away from Γ, VASP relaxed eleven defect structures with PBEsol, and then, with r²SCAN, the best at each charge that the defect held. A relaxation stops, often at its first step in the second functional, once it is predicted to gain under 4 meV more in the first or 8 meV in the second, and that gain is counted. One that runs out of steps may have up to 50 meV left. The size correction (after Kumagai and Oba) uses a static permittivity of 17 to 56 by axis. Of two sites it is on the one that is lowest at a charge of +2, by 0.28 eV in PBEsol. Its other charges were started only there, and on another site its levels may differ.", "VASP then ran HSE06 on four of the defect's structures and on the perfect cell, with the atoms held. Those are the states that were stable in r²SCAN or might become so, and the hybrid hasn't tested any other charge. The valence-band top is the perfect cell's highest level, moved by r²SCAN's step from its k-point to the true top, and the gap of 5.2 eV is HSE06's by our DFT code. These values leave out spin–orbit coupling, which hardly changes the ground state's gap.", "The remaining notes are on the crystal's structure and ground state.", "In a wide-gap oxide of Ti, V, Nb, Ta, Mo or W, the gap in r²SCAN is typically 0 to 15% below the measured edge of absorption, by our tests."], "caution": "Some of these results are doubtful; see the notes after them.", "values": {"host_band_gap_eV": 5.16, "stable_charges": [2, 0, -1], "transition_levels": [{"charges": "+2/0", "above_valence_band_eV": 4.32, "below_conduction_band_eV": 0.84}, {"charges": "0/-1", "above_valence_band_eV": 4.32, "below_conduction_band_eV": 0.84}]}, "structure": {"cell": {"a": 5.012, "c": 10.408}, "sites": [["Hf", "2a", 0, 0, 0], ["Hf", "4d", 0, 0.5, 0.25], ["Ti", "2b", 0, 0, 0.5], ["O", "8i", 0.208, 0.208, 0.1572], ["O", "8i", 0.2238, 0.2238, 0.4084]], "relaxed_in": "r²SCAN", "starting_structure": "an ordered model of a disordered alloy, made by putting other elements into a structure from the Materials Project or the Crystallography Open Database and relaxing it with the learned potential PET-OMat"}, "ground_state": {"method": "r²SCAN", "program": "our DFT code", "energy_above_hull_meV_per_atom": 35, "magnetic_order": "none"}, "repeats": [{"of": "the study of a defect in HSE06", "report": ["Our DFT code repeated one HSE06 run for each charge that counts, on the structure that was picked from VASP's runs, with its own PAW files. Counting from the valence-band top, it has (+2/0) at 4.31 eV (4.32 eV); (0/−1) at 4.45 eV (4.32 eV). VASP's values are in brackets. The gap, the step from the supercell's k-point to the true valence-band top and the permittivity weren't repeated. Our DFT code's orbitals weren't examined, so VASP's runs decide which states count."], "run_times": {"this_calculation": ["Our DFT code, HSE06 single point, 5 runs (1 k-point): from 34 s (59 atoms) to 2.2 min (59 atoms, spin-polarised, charged cell) on 16 vCPUs (AMD EPYC), summing to 5.2 min.", "pydefect, finite-size charge corrections, 3 runs: 2 s each on 4 vCPUs (AMD EPYC), summing to 6 s.", "Our DFT code, r²SCAN single point with band energies (12 atoms, 147 k-points, bands at 26 k-points): 18 s on 4 vCPUs (AMD EPYC).", "Together these used 84 vCPU-minutes."]}}], "notes_on_the_results": {"notes": ["As the Fermi level rises through the gap, the defect's charge goes from +2 to 0, then −1. (+2/0) lies 4.32 eV above the valence-band top and 0.84 eV below the conduction-band bottom. It takes more than one electron at once (negative U), and there the charge +1 lies 0.18 eV higher. (0/−1) lies 4.32 eV above the valence-band top and 0.84 eV below the conduction-band bottom.", "Counting from the valence-band top, the study from r²SCAN's energies, in the same gap, has (+2/0) at 4.21 eV; (0/−1) at 4.35 eV.", "At a charge of +2, its 3 nearest Hf (at first 2.04 to 2.20 Å away) move about 0.2 Å outwards. At a charge of 0, its 3 nearest Hf (at first 2.04 to 2.20 Å away) move about 0.05 Å inwards. At a charge of −1, with one unpaired electron and 94% of the atoms' spin on one Ti, its 3 nearest Hf (at first 2.04 to 2.20 Å away) move by up to 0.1 Å outwards and 0.1 Å inwards.", "At a charge of −1, HSE06 leaves a force of 1.4 eV/Å, net of any in the perfect cell, on an atom, so that state might gain up to some tenths of an eV by relaxing.", "In the study in r²SCAN, the last electron at a charge of −1 is bound hardly more deeply, if at all, than one that traps itself in the perfect crystal, which gains 0.86 eV with its self-interaction avoided. So it may belong or pass to the host, and that charge may not be stable. In such a compound of Ti, HSE06's gap may be too wide as well as too narrow, and the levels' depths err with it."]}, "run_times": {"this_property": ["Our DFT code, HSE06 single point with band energies (12 atoms, 75 k-points, bands at 5 k-points): 58 s on 16 vCPUs (AMD EPYC).", "Our DFT code, r²SCAN single point with band energies (12 atoms, 147 k-points, bands at 4 k-points): 11 s on 4 vCPUs (AMD EPYC).", "Our DFT code, r²SCAN DFPT Γ-point phonons, permittivity and Born charges with their ground state (12 atoms, 75 k-points, 75-point k-mesh for the density and further k-points of its own for the field's response): 20 s on 16 vCPUs (AMD EPYC).", "Our DFT code, r²SCAN DFPT Γ-point phonons with their ground state (12 atoms, 288 k-points): 49 s on 16 vCPUs (AMD EPYC).", "pydefect, finite-size charge corrections, 16 runs: 2 s each on 4 vCPUs, summing to 32 s.", "Its runs, timed or not, include those on the perfect crystal, and the semilocal search for the defect's structures."]}}